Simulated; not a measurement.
{"film": "amorphous In–Ga–Zn oxide (In:Ga:Zn = 2:3:1)", "defect": "an oxygen vacancy", "method": "Plane-wave PAW DFT in VASP 6.6.1, with the potentials In_d, Ga_d_GW, Zn, O and H, at 450 eV, in a periodic amorphous cell of about 72 metal atoms, made self-consistent at the one k-point (¼, ¼, ¼). Each run begins with a rough one in PBEsol, which in a charged cell gives a BRMIX warning, as it starts from neutral atoms. Every run is a single point at a structure that r²SCAN relaxed in our DFT code, in a cell that a learned potential had quenched. A defect's structure is a minimum from a search about one site. It needn't be the lowest there, nor its charge the stable one. The cell has one defect for about 100 O, and a uniform background cancels any charge. Its O are matched to the perfect film's by the least movement, which also names any vacant site, and a distance from the defect is from the nearest of that site and its H. r²SCAN and LAK are meta-GGAs, and HSE06 is a screened hybrid. A shift is a core electron's binding energy, as XPS sees it, less its element's mean in the perfect cell. An initial-state shift has no hole, and is that of the depth of r²SCAN's 1s level, for the metals too. A shift with the hole comes from the cost in total energy of taking an electron from one atom's O 1s, In 3d, Ga 2p or Zn 2p shell and out of the cell, while the valence electrons relax, without spin, and the atoms and the other core electrons are held. That cost less the 1s level's depth is set against its mean over eight O, or two atoms of that metal, drawn at random from the perfect cell, and the difference is added to the initial-state shift. A defect's cell is aligned with the perfect one on the levels of the half of the atoms that lie furthest from the defect. The atoms described are any hydroxyl's O, the nearest metal to any H on metal and, where electrons are trapped, the nearby metal or pair of metals whose spheres gain most s electrons in r²SCAN. Beside an H, those must also match the metals that hold the electrons in our DFT code. If that leaves no O or no metal, the most changed one is added, which is that within 4 Å whose 1s level the defect moves most, up or down. In, Ga and Zn count as bonded to O within 2.65, 2.35 and 2.5 Å, and to H within 2.45, 2.2 and 2.25, and H to O within 1.3.", "film's_making": "The film is modelled by 8 cubic, periodic and stoichiometric cells of 174 atoms, with no surface and no hydrogen of their own. A learned potential cooled each from a melt, at 10 K/ps from 1,900 to 700 K, at no pressure. r²SCAN relaxed the cells to zero pressure, though a cube keeps a shear stress of about 1 GPa, and aged them: it put a vacancy (neutral, and +2) or a proton at each O, or a hydride beside each metal atom, relaxed, undid that and relaxed again, and kept any form that was over 0.04 eV lower with no O–O or metal–metal bond. A wider search can still find lower ones. A sputtered or ALD film isn't made so, and its structure may differ.", "known_errors": "An initial-state shift can have the wrong sign beside a defect: in our first 450 or so defects, r²SCAN's hole added 0.4 to 1.0 eV at a hydroxyl, and took 0.3 to 1.0 eV from a metal with trapped electrons, 0.2 ± 0.1 from a hydride's metal and 0.1 ± 0.2 from an O beside a vacancy. Beside a charged defect that was alone, with no free carriers, the shifts would be roughly 0.2 eV higher for each positive charge and lower for each negative one, which can be 100% of them, and that isn't added. The few drawn atoms leave the zero of the shifts with a hole unsure by about 0.04 eV, or 8% of a shift of 0.5 eV. In five defects' cells, a cutoff of 600 eV or four k-points moved r²SCAN's shifts by at most 0.01 eV, or 2% of their mean size. Between gases, such shifts were within about 5% of those of PySCF with all electrons, though each metal had only two or three gases. No larger cell was tried, and no second code has repeated a film.", "lab_check": "Against hydroxyls' measured O 1s shifts in eight crystalline hydroxides and oxyhydroxides, r²SCAN's were 14% (0.16 eV) off on average, mostly too small, which passes our bar of 25%. LAK's and HSE06's were 12% off. In amorphous InGaZnO₄, ZnGa₂O₄ and ZnAl₂O₄, seven separations of O 1s from a metal's line, less the same in that metal's own oxide, were 92% (0.23 eV) off in r²SCAN, which misses that bar, though the sources themselves scatter by 0.1 to 0.3 eV. The shifts of metal–metal bonds in GaSe and InSe had the right sign and were 33% too small, but are too few for a test. No shift at a vacancy or a hydride was checked.", "series": "XPS shifts: oxygen vacancies in amorphous In–Ga–Zn oxide (In:Ga:Zn = 2:3:1)", "cell": {"name": "cell 8, site 137", "atoms_with_no_defect": "In24 Ga36 Zn12 O102", "side_Å": 12.92, "film's_density_g/cm³": 5.81}, "charge": "0", "metals_about_the_vacant_site_in_the_perfect_film": "In2Ga2", "atoms_within_4_Å_of_the_defect_or_described_below,_by_their_numbers_in_this_cell,_xyz_in_Å": "the vacant site: 0.00 0.00 0.00; In 4: -1.53 0.70 0.88; Ga 55: -1.12 -1.36 -0.82; O 112: 1.89 1.02 -0.33; Ga 26: 0.90 1.20 -1.83; O 148: -0.15 -0.31 -2.38; In 9: 2.20 -0.81 0.58; O 136: -2.10 1.96 -0.77; O 78: -2.82 -0.52 -0.90; O 76: 1.17 -2.01 1.96; O 150: 2.13 -1.87 -1.27; O 77: -1.38 -2.75 0.79; O 84: -0.94 2.14 2.25; O 99: 2.60 0.52 2.29; O 108: 0.25 2.96 -1.99; In 1: 1.13 1.92 2.81; O 90: -3.06 -0.36 1.97; O 152: -1.19 -2.99 -1.75; Ga 49: 0.71 -1.22 3.53; Ga 52: -2.36 -2.03 2.22; Ga 44: -1.21 3.55 -0.95; O 123: 1.76 3.24 1.26; O 133: 2.09 0.92 -3.25", "about_this_form": ["In r²SCAN this form's highest filled level lies 0.3 to 0.7 eV under the conduction edge. "], "atoms": [{"line": "O 1s of atom 148", "is": "the most changed O within 4 Å", "neighbours_(and_how_many_O_each_metal_has)": "Ga at 1.91 Å (4 O), Ga at 2.12 Å (4 O), In at 2.15 Å (5 O), In at 2.57 Å (6 O)", "from_the_defect_Å": 2.4, "in_the_perfect_film": "Ga at 2.01 Å (5 O), Ga at 2.03 Å (5 O), In at 2.10 Å (5 O), In at 2.39 Å (6 O)", "moved_from_there_Å": 0.21, "initial-state_shift_in_r²SCAN_eV": 0.74, "of_which_the_change_from_the_perfect_film_eV": 0.28, "shift_with_the_hole_eV": {"r²SCAN": 0.22, "LAK": 0.22, "HSE06": 0.22}}, {"line": "In 3d of atom 4", "is": "a metal with a share of the trapped electrons", "neighbours": "O at 2.08, 2.16, 2.16 and 2.51 Å; nearest metal Ga at 2.71 Å", "from_the_defect_Å": 1.9, "in_the_perfect_film": "O at 2.05, 2.12, 2.14, 2.21 and 2.23 Å; nearest metal Ga at 3.03 Å", "moved_from_there_Å": 0.43, "s_electrons_gained_in_r²SCAN": 0.12, "initial-state_shift_in_r²SCAN_eV": 0.03, "of_which_the_change_from_the_perfect_film_eV": -0.08, "shift_with_the_hole_eV": {"r²SCAN": -0.64, "LAK": -0.64, "HSE06": -0.71}}, {"line": "Ga 2p of atom 55", "is": "a metal with a share of the trapped electrons", "neighbours": "O at 1.88, 1.89, 2.12 and 2.14 Å; nearest metal In at 2.71 Å", "from_the_defect_Å": 1.95, "in_the_perfect_film": "O at 1.86, 1.87, 1.94, 2.03 and 2.09 Å; nearest metal In at 3.03 Å", "moved_from_there_Å": 0.17, "s_electrons_gained_in_r²SCAN": 0.08, "initial-state_shift_in_r²SCAN_eV": 0.4, "of_which_the_change_from_the_perfect_film_eV": 0.15, "shift_with_the_hole_eV": {"r²SCAN": -0.26, "LAK": -0.3, "HSE06": -0.29}}], "other_atoms_within_4_Å": {"columns": "the atom (and its neighbours), its distance from the defect in Å, its initial-state shift in r²SCAN, and the change in that from the perfect film, in eV", "rows": ["O 112 (InGa2, was In2Ga2) 2.17 -0.28 0.18", "Ga 26 (4 O, was 5 O) 2.36 0.25 -0.15", "In 9 (5 O, was 6 O) 2.42 -0.11 0.12", "O 136 (InGa2) 2.98 0.04 -0.15", "O 78 (InGa3, was InGa2) 3.00 -0.37 -0.27", "O 76 (In2Ga) 3.04 0.15 0.08", "O 150 (In2Ga) 3.10 0.30 -0.01", "O 77 (In2Ga2) 3.18 0.19 -0.12", "O 84 (In3) 3.25 -0.55 -0.15", "O 99 (In2Ga) 3.50 -0.47 -0.10", "O 108 (Ga3) 3.57 0.76 0.09", "In 1 (5 O) 3.59 -0.42 -0.09", "O 90 (In2Ga) 3.66 -0.18 -0.17", "O 152 (InGa2) 3.67 0.16 -0.02", "Ga 49 (4 O) 3.80 0.28 -0.04", "Ga 52 (4 O) 3.82 0.10 -0.14", "Ga 44 (4 O, was 5 O) 3.87 0.18 -0.09", "O 123 (InGa2) 3.90 -0.80 -0.17", "O 133 (In2Ga) 3.97 0.14 0.11"]}, "initial-state_shifts_in_r²SCAN_of_the_cell's_101_O": {"mean_change_from_the_perfect_film_of_the_14_within_4_Å_eV": -0.03, "greatest_eV": {"here": 0.9, "at_the_same_sites_in_the_perfect_film": 0.98}, "number_over_+0.8_eV": {"here": 3, "at_the_same_sites_in_the_perfect_film": 3}}, "mean_seconds_for_one_hole_on_16_vCPUs,_with_the_last_two_starting_from_r²SCAN's_orbitals": {"the start in PBEsol": 244, "r²SCAN": 392, "LAK": 505, "HSE06": 2692}, "run_times": ["r²SCAN ground state, with core levels and field gradients, in VASP, 2 runs (173 to 174 atoms): 607 to 685 s each on 16 vCPUs (Intel Xeon).", "single points with a core hole in r²SCAN, then LAK, then HSE06, in VASP, 3 runs (173 atoms): 2,675 to 4,620 s each on 16 vCPUs (AMD EPYC, Intel Xeon).", "LAK ground state, with core levels and field gradients, in VASP (173 atoms): 766 s on 16 vCPUs (Intel Xeon).", "HSE06 ground state, with core levels and field gradients, in VASP (173 atoms): 4,378 s on 16 vCPUs (AMD EPYC)."]}